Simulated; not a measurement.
{"formula": "C4H9NO4S", "space_group": "Pc", "property": "band gap", "method": {"name": "HSE06, without phonons or spin–orbit coupling, but for the values that name the coupling", "program": "dft", "known_error": "In our tests on crystals of molecules or rare-gas atoms, HSE06's gap was 2 to 4.6 eV narrower than our G₀W₀'s and 3.8 narrower than one measured band gap, though 0.3 above one edge of absorption."}, "notes": ["HSE06's band edges were sought on its k-mesh, at points where the ground state's bands lie at or near their edges, and where its own levels pointed to a narrower gap. So a place that symmetry doesn't fix is usually taken from those bands, and is only rough.", "Coordinates of k are in the reciprocal axes of the conventional cell."], "structure": {"cell": {"a": 6.781, "b": 4.778, "c": 12.152, "beta": 117.74}, "sites": [["C", "2a", 0, 0.0154, 0], ["C", "2a", 0.1924, 0.1767, 0.5185], ["C", "2a", 0.6147, 0.1656, 0.2205], ["C", "2a", 0.8113, 0.0177, 0.7419], ["H", "2a", 0.0575, 0.1479, 0.0826], ["H", "2a", 0.2977, 0.3577, 0.7655], ["H", "2a", 0.3454, 0.1835, 0.8967], ["H", "2a", 0.3687, 0.4611, 0.3983], ["H", "2a", 0.4361, 0.4712, 0.1199], ["H", "2a", 0.5527, 0.3327, 0.8787], ["H", "2a", 0.7605, 0.1486, 0.6592], ["H", "2a", 0.8617, 0.1121, 0.494], ["H", "2a", 0.9502, 0.1128, 0.2507], ["O", "2a", 0.2317, 0.37, 0.5978], ["O", "2a", 0.2991, 0.1406, 0.4591], ["O", "2a", 0.5019, 0.1363, 0.2737], ["O", "2a", 0.579, 0.3591, 0.136], ["N", "2a", 0.3898, 0.3545, 0.8608], ["S", "2a", 0.9029, 0.2555, 0.871]], "relaxed_in": "r²SCAN+rVV10", "starting_structure": "a measured one from the Crystallography Open Database"}, "values": {"band_gap_eV": 5.45, "gap_type": "indirect", "valence_top_at": "Γ", "conduction_bottom_at": "zone-boundary point k = (0.5, 0.5, 0)", "least_direct_gap_eV": 5.65, "least_direct_gap_at": "near k = (0, 0.16, 0)", "band_gap_with_spin_orbit_eV": 5.45}, "ground_state": {"method": "r²SCAN+rVV10", "program": "dft", "energy_above_hull_meV_per_atom": 98, "band_gap_eV": 4.35, "magnetic_order": "none"}, "notes_on_the_results": {"notes": ["Spin–orbit coupling doesn't change the gap in r²SCAN on this structure, and so is taken not to change HSE06's.", "The remaining notes are on the crystal's structure and ground state.", "Its volume ends 5% smaller than in the measured structure from which it began. The calculation leaves out thermal and zero-point expansion."]}, "run_times": {"this_property": ["HSE06 single point with band energies (38 atoms, 18 k-points, bands at 8 k-points): 29 s on 16 vCPUs (AMD EPYC).", "r²SCAN single point (38 atoms, 32 k-points): 13 s on 4 vCPUs (AMD EPYC).", "r²SCAN single point (38 atoms, 120 k-points): 9 s on 16 vCPUs (AMD EPYC).", "r²SCAN single point with band energies, 2 runs (38 atoms, 32 k-points): 11 s (bands at 19 k-points) and 16 s (bands at 85 k-points) on 16 vCPUs (AMD EPYC).", "r²SCAN+SOC single point with band energies (38 atoms, 32 k-points, with a search for the band edges over many further k-points): 63 s on 16 vCPUs (AMD EPYC).", "Together these used 35 vCPU-minutes.", "Of these, the runs added for a study of the band edges with spin–orbit coupling (methods run: r²SCAN, r²SCAN+SOC) used 27 vCPU-minutes.", "A calculation may also rest on runs that weren't added for it."]}}